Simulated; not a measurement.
{"formula": "BiFeO3", "space_group": "Cc", "property": "relaxed structure and ground state", "method": {"name": "BLYP", "program": "dft", "in_general": "The crystal is relaxed with density functional theory in a plane-wave PAW code, using BLYP, a GGA functional, with spin. DFT starts from a learned potential's guess (PET-MAD or PET-OMat) where that lies near the starting structure, and from the starting structure too where the guess goes far. A few collinear magnetic orders are tried wherever a moment survives, and the relaxation keeps the starting symmetry unless such an order lowers it. All this is at 0 K, for perfectly ordered crystals, without zero-point energy, spin–orbit coupling, a Hubbard U or long-range dispersion forces.", "caveats": ["Spin–orbit coupling, which is left out, may narrow or close this gap. In our tests on 266 insulators with bismuth, pooled over methods from PBE and r²SCAN to hybrids and G₀W₀, it took 0.45 eV off the gap in the median, and up to 1.7."]}, "values": {"volume_Å3_per_atom": 13.6, "density_g_per_cm3": 7.64, "formation_energy_eV_per_atom": -1.257, "band_gap_eV": 1.07, "least_direct_gap_eV": 1.09, "magnetic_order": "antiferromagnetic", "net_spin_moment_μB_per_formula_unit": 0.0, "largest_atomic_spin_moment_μB": 3.47}, "structure": {"cell": {"a": 9.742, "b": 5.784, "c": 5.935, "beta": 125.6}, "sites": [["Bi", "4a", 0, 0.2454, 0], ["Fe", "4a", 0.2196, 0.2538, 0.6585], ["O", "4a", 0.1594, 0.025, 0.8272], ["O", "4a", 0.2381, 0.4566, 0.3414], ["O", "4a", 0.4596, 0.1801, 0.8341]], "relaxed_in": "BLYP", "starting_structure": "a measured one from the Crystallography Open Database", "before_relaxation": {"space_group": "R3c", "cell": {"a": 5.579, "c": 13.869}, "sites": [["Bi", "6a", 0, 0, 0], ["Fe", "6a", 0, 0, 0.2202], ["O", "18b", 0.1136, 0.3514, 0.2852]]}}, "measured": ["Measured at 298 K, in space group R3c: a = 5.579 Å and c = 13.869 Å (Palewicz et al., Acta Crystallographica B, 2007; COD 2102909). The relaxed volume is 9.1% larger. The relaxed crystal is less symmetric than the measured one: its cell's shape differs by strains of up to 3.1%, and its atoms are displaced by up to 0.10 Å."], "notes_on_the_results": {"notes": ["Relaxed BiFeO₃: space group Cc, 10 atoms in the primitive cell, 13.60 Å³ per atom, 7.64 g/cm³", "The crystal began in space group R3c with 10 atoms in the primitive cell, and lost some of that symmetry.", "Neighbours: Bi has 6 O at 2.26 to 2.64 Å. Fe has 6 O at 1.94 to 2.34 Å [FeO₆ octahedron, uneven bonds, angles 76 to 105°]. O1 has 2 Fe at 1.94 and 2.34 Å and 2 Bi at 2.26 and 2.63 Å. O2 has 2 Fe at 1.95 and 2.31 Å and 2 Bi at 2.35 and 2.44 Å. O3 has 2 Fe at 1.97 and 2.14 Å and 2 Bi at 2.28 and 2.64 Å. The shortest Bi–Fe distance is 3.18 Å, Fe–Fe 3.96 Å and Bi–Bi 3.96 Å.", "Formation energy: −1.257 eV per atom, from rhombohedral Bi (space group R-3m), ferromagnetic bcc Fe (space group Im-3m) and O₂ molecules.", "Magnetism: antiferromagnetic, with no net moment. Spins are opposed in all of the Fe–Fe pairs at 3.96 Å and in all at 4.11 Å. The spins form alternating (001) layers, 2.4 Å apart. The pairs that O bridges at over 140° are Fe–O–Fe at 3.96 to 4.17 Å (149 to 154°), all opposed. The moments within atomic spheres, whose radii are about 0.4 of each atom's shortest bond and so grow with it, are Fe ±3.47, O3 ±0.06, O1 ±0.12, O2 ±0.12 μB.", "This is the lowest state found from 17 collinear starts. On one structure close to the final one, rougher runs with fewer k-points give the states these energies in meV per Fe, by the share of Fe–Fe pairs that are opposed: this order (all at 3.96 Å, all at 4.11 Å and all at 4.17 Å), −350; none at 3.96 Å, all at 4.11 Å and all at 4.17 Å, −234; half at 3.96 Å, all at 4.11 Å and none at 4.17 Å, −211; half at 3.96 Å, none at 4.11 Å and all at 4.17 Å, −203; parallel, 0. With each relaxed and with the full k-points, this state lies 87 meV per Fe below parallel spins. The list leaves out further states, from −179 up. In the list, the state at 0 is a metal.", "Parallel spins gain 227 meV per Fe by a distortion that changes the crystal's symmetry.", "Band gap (BLYP): 1.07 eV, indirect, from a point near k = (0.08, 0.05, −0.41) to a point near k = (0.4, 0.18, 0.29). The least direct gap is 1.09 eV, at a point near k = (0.05, 0.06, −0.43). Spin–orbit coupling, which is left out, may narrow or close this gap. In our tests on 266 insulators with bismuth, pooled over methods from PBE and r²SCAN to hybrids and G₀W₀, it took 0.45 eV off the gap in the median, and up to 1.7. Here k is in the reciprocal axes of the conventional cell."]}, "run_times": {"this_calculation": ["BLYP single point, 21 runs: from 5 s (10 atoms, 5×5×5 k-mesh, light settings) to 29 s (10 atoms, 9×9×9 k-mesh, spin-polarised) on 4 vCPUs (Intel Xeon), summing to 4.9 min.", "BLYP single point, 6 runs (spin-polarised): from 8 s (20 atoms, 100 k-points, light settings) to 16 s (10 atoms, 300 k-points) on 16 vCPUs, summing to 66 s.", "BLYP relaxation, 5 runs (10 atoms, spin-polarised): from 8 s (96 k-points, 4 steps) to 2.6 min (300 k-points, 13 steps) on 16 vCPUs, summing to 3.9 min.", "BLYP relaxation (10 atoms, 5×5×5 k-mesh, spin-polarised, 7 steps): 21 s on 4 vCPUs (Intel Xeon).", "BLYP single point with band energies, 4 runs (10 atoms, 300 k-points, spin-polarised): from 16 s (bands at 89 k-points) to 34 s (bands at 249 k-points) on 16 vCPUs, summing to 94 s.", "Together these used 2.1 vCPU-hours."]}}